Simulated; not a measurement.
{"formula": "CoInO3", "space_group": "Pnma", "property": "relaxed structure and formation energy", "method": {"name": "r²SCAN+U (U = 2.3 eV on Co)", "program": "dft", "known_error": "On oxides and halides with a U in our tests, it missed measured formation enthalpies by 0.03 eV per atom and volumes by 1% on average. Its competing phases and elements may have used any of our builds. Put on one zero, their energies agreed within 0.13 meV per atom in nine of ten, but about one magnetic run in fifty ended in another state."}, "notes": ["A learned potential took the relaxation's first steps, and DFT finished it. No distortion of lower symmetry was looked for, except any that an order of spins or orbitals brings, so the crystal may be unstable against one.", "The hull is built from a list of measured and predicted phases of these elements, in the same method. Most of those were relaxed by a learned potential and then loosely by DFT, which in a few left the potential's cell as it was.", "The energies of the metals with a U, and of O₂, F₂ and Cl₂, each have a shift that is fitted to measured formation enthalpies.", "A label such as O1 counts that element's sites, in the structure's order.", "The formation energy is relative to Co's fitted energy, tetragonal In and O₂'s fitted energy.", "Our list of phases has no other structure of this formula, so none was compared.", "The relaxed crystal is itself among the listed phases, one from the Materials Project.", "In a compound of low-spin Fe, Co or Ni without moments, the gap in r²SCAN+U can be too wide as well as too narrow."], "structure": {"cell": {"a": 5.265, "b": 7.337, "c": 5.07}, "sites": [["Co", "4a", 0, 0, 0], ["In", "4c", 0.0632, 0.25, 0.4794], ["O", "4c", 0.4516, 0.25, 0.6175], ["O", "8d", 0.1997, 0.5623, 0.6957]], "relaxed_in": "r²SCAN+U (U = 2.3 eV on Co)", "before_relaxation": {"source": "a calculated one from the Materials Project", "space_group": "Pnma", "cell": {"a": 5.314, "b": 7.435, "c": 5.124}, "sites": [["Co", "4a", 0, 0, 0], ["In", "4c", 0.0637, 0.25, 0.4783], ["O", "4c", 0.4511, 0.25, 0.6189], ["O", "8d", 0.2003, 0.5638, 0.6971]]}}, "values": {"formation_energy_eV_per_atom": -1.493, "energy_above_hull_meV_per_atom": 88, "band_gap_eV": 1.77, "gap_is_direct": true, "least_direct_gap_eV": 1.77, "density_g_per_cm3": 7.52, "volume_Å3_per_atom": 9.79, "magnetic_order": "none", "dimensions_of_bonding": 3, "is_polar": false, "nearest_neighbours_Å": {"Co–O": 1.92, "In–O": 2.13}, "neighbours": {"Co": "6 O (4 at 1.92 and 2 at 1.95 Å) [CoO₆ octahedron]", "In": "8 O (6 at 2.13 to 2.35 and 2 at 2.64 Å) [1 more O at 3.08 Å]", "O1": "2 Co at 1.95 Å and 2 In at 2.13 and 2.16 Å", "O2": "2 Co at 1.92 Å (144° apart) and 3 In (1 at 2.15, 1 at 2.35 and 1 at 2.64 Å)"}, "shortest_distances_of_other_pairs_Å": {"Co–In": 2.94, "In–In": 3.51, "Co–Co": 3.65}, "lowest_mixture_of_other_formulas": [{"formula": "In2O3", "space_group": "Ia-3", "share_of_atoms": 0.5, "formation_energy_eV_per_atom": -1.94, "structure_is_from": "the Materials Project"}, {"formula": "Co3O4", "space_group": "Fd-3m", "share_of_atoms": 0.467, "formation_energy_eV_per_atom": -1.309, "structure_is_from": "the Materials Project"}, {"formula": "O2", "share_of_atoms": 0.033}], "energy_above_that_mixture_meV_per_atom": 88}, "notes_on_the_results": {"notes": ["Through its 6 O, Co shares faces with 2 In, edges with 4 In, and corners with 6 Co (Co–O–Co 141 to 144°) and 2 In. Through its 8 O, In shares faces with 2 Co, edges with 4 Co and 4 In, and corners with 2 Co and 6 In.", "This is the lowest state found from six collinear starts. With the two compared states relaxed and with the full k-points, this state lies 377 meV per Co below parallel spins. Of the final runs with clear moments, the lowest is antiferromagnetic, with moments of up to 2.9 μB, and lies 177 meV per Co above the ground state.", "Occupations of the d shells' natural orbitals, out of 1 for each spin, with U = 2.3 eV on Co: Co, 1.00, 0.99 × 2, 0.33, 0.32 in both spins.", "A run that starts from free atoms' orbitals, with high parallel spins, ends instead in a metal with moments of 2.0 μB. That lies 67 meV per atom above the lowest state that a search of the orbitals finds, with both on a starting guess that a learned potential had relaxed and DFT hadn't.", "The band gap is direct, at the zone-boundary point k = (0.5, 0, 0.5). Here k is in the reciprocal axes of the conventional cell."]}, "run_times": {"relaxation_and_ground_state": ["The learned potential PET-OMat, first guess at the structure, which DFT may not use (20 atoms): 6 s on 4 vCPUs (AMD EPYC).", "r²SCAN+U single point, 12 runs (20 atoms): from 12 s (36 k-points, light settings) to 60 s (75 k-points, spin-polarised) on 4 vCPUs (Intel Xeon), summing to 7.8 min.", "r²SCAN+U single point, 6 runs (spin-polarised): from 15 s to 55 s (both of those: 20 atoms, 90 k-points, light settings) on 16 vCPUs (Intel Xeon), summing to 3.4 min.", "r²SCAN+U search for the lowest filling of the orbitals, 2 runs (20 atoms, 18 k-points, spin-polarised, light settings): 15 to 32 min each on 4 vCPUs (Intel Xeon).", "r²SCAN+U relaxation, 4 runs (20 atoms): from 16 s (200 k-points, 6 steps) to 33 s (90 k-points, spin-polarised, 8 steps) on 16 vCPUs (Intel Xeon), summing to 92 s.", "r²SCAN+U single point with band energies, 2 runs (20 atoms, 200 k-points): 11 s (bands at 15 k-points) and 16 s (bands at 92 k-points) on 16 vCPUs (Intel Xeon).", "Together these used 5.1 vCPU-hours."]}}